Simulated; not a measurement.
{"formula": "Ta2NiS5", "space_group": "Cmcm", "property": "relaxed structure and ground state", "method": {"name": "r²SCAN+D3", "program": "dft", "in_general": "The crystal is relaxed with density functional theory in a plane-wave PAW code, using r²SCAN+D3, with spin. That is r²SCAN, a meta-GGA functional, with the D3(BJ) correction for dispersion forces. DFT starts from a learned potential's guess (PET-MAD or PET-OMat) where that lies near the starting structure, and from the starting structure too where the guess goes far. A few collinear magnetic orders are tried wherever a moment survives, and the relaxation keeps the starting symmetry unless such an order lowers it. All this is at 0 K, for perfectly ordered crystals, without zero-point energy, spin–orbit coupling or a Hubbard U. D3 adds an attraction between pairs of atoms, whose strength goes by their elements and their numbers of neighbours. It is used with Becke–Johnson damping and without its three-body term. D4 has one, but its pair terms differ too, since they depend on charges and have other fitted numbers. In the binding between layers, chains or molecules, that difference outweighed the triples in about half of 38 crystals that we compared. For some elements the pairs' strength can change abruptly with the number of neighbours, which put steps of up to 75 meV per atom in the energies of their measured crystals as we scaled the cells. Such steps turned up with Cr, Mn, Fe, Co, Ni, Ge, Mo, Tc, Ru, Pd, In, Sn, W, Re, Tl and Pb, though seldom with some of them."}, "notes": ["The dispersion term of r²SCAN+D3 can change abruptly with an atom's number of neighbours. As we scaled measured crystals' cells, this put steps of up to 15 meV per atom in the energies of some with Ni. We didn't check this crystal or its elements' references for such a step. One could make its cell and energy wrong."], "structure": {"cell": {"a": 3.413, "b": 12.148, "c": 15.099}, "sites": [["Ni", "4c", 0, 0.2001, 0.25], ["Ta", "8f", 0, 0.2777, 0.6092], ["S", "4c", 0, 0.82, 0.25], ["S", "8f", 0, 0.0855, 0.1368], ["S", "8f", 0, 0.3517, 0.0492]], "relaxed_in": "r²SCAN+D3", "starting_structure": "a calculated one from the Materials Project", "before_relaxation": {"space_group": "Cmcm", "cell": {"a": 3.43, "b": 12.67, "c": 15.162}, "sites": [["Ni", "4c", 0, 0.1992, 0.25], ["Ta", "8f", 0, 0.2782, 0.609], ["S", "4c", 0, 0.8138, 0.25], ["S", "8f", 0, 0.0904, 0.1361], ["S", "8f", 0, 0.3467, 0.0501]]}}, "values": {"volume_Å3_per_atom": 19.56, "density_g_per_cm3": 6.16, "formation_energy_eV_per_atom": -1.065, "band_gap_eV": 0.0, "magnetic_order": "none"}, "notes_on_the_results": {"notes": ["Relaxed Ta₂NiS₅: space group Cmcm, 16 atoms in the primitive cell, 19.56 Å³ per atom, 6.16 g/cm³", "Neighbours: Ni has 4 S (2 at 2.20 and 2 at 2.24 Å) and 4 Ta at 2.74 Å [NiS₄ tetrahedron, angles 99 to 114°]. Ta has 6 S at 2.42 to 2.56 Å and 2 Ni at 2.74 Å [TaS₆ octahedron, angles 83 to 101°]. S1 has 2 Ni at 2.24 Å and 2 Ta at 2.43 Å. S2 has 1 Ni at 2.20 Å and 2 Ta at 2.42 Å. S3 has 3 Ta (2 at 2.49 and 1 at 2.56 Å). The shortest Ni–Ni distance is 3.41 Å and Ta–Ta 3.41 Å.", "The strongest bonds, judged by their lengths, form layers, and the shortest contact between those is S–S at 3.57 Å.", "Formation energy: −1.065 eV per atom, from ferromagnetic fcc Ni (space group Fm-3m), bcc Ta (space group Im-3m) and orthorhombic S₈ (space group Fddd).", "Magnetism: no moments. No lower state came from starting with parallel or opposed spins.", "Band gap (r²SCAN+D3): none, or under 0.05 eV, as the valence and conduction bands touch or nearly do. The density of states at the Fermi level, averaged over about 0.1 eV, is 0.10 per eV per atom."]}, "run_times": {"this_calculation": ["r²SCAN+D3 single point, 3 runs (16 atoms): from 13 s (120 k-points, light settings) to 16 s (40 k-points, spin-polarised) on 4 vCPUs (AMD EPYC), summing to 44 s.", "r²SCAN+D3 single point, 6 runs (spin-polarised, light settings): from 10 s (16 atoms, 120 k-points) to 24 s (32 atoms, 90 k-points) on 16 vCPUs, summing to 90 s.", "r²SCAN+D3 relaxation, 3 runs (16 atoms): from 7 s (225 k-points, 2 steps) to 31 s (225 k-points, 9 steps) on 16 vCPUs, summing to 48 s.", "r²SCAN+D3 single point with band energies, 3 runs (16 atoms, 160 k-points): from 11 s (bands at 31 k-points) to 46 s (bands at 503 k-points) on 16 vCPUs, summing to 72 s.", "r²SCAN+D3 single point with band energies (16 atoms, 160 k-points, bands at 7 k-points): 13 s on 4 vCPUs (AMD EPYC).", "s-dftd3, D3 dispersion energies at several volumes (16 atoms): 1 s on 4 vCPUs (AMD EPYC).", "Together these used 60 vCPU-minutes."]}}